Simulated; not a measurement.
{"formula": "VFe9Al2", "space_group": "P4/mmm", "property": "relaxed structure and formation energy", "method": {"name": "r²SCAN", "program": "dft", "known_error": "On magnetic metals in our tests, it missed measured formation enthalpies by 0.08 eV per atom and volumes by 2% on average. Its competing phases and elements may have used any of our builds. Put on one zero, their energies agreed within 0.13 meV per atom in nine of ten, but about one magnetic run in fifty ended in another state."}, "notes": ["DFT took every step of the relaxation. No distortion of lower symmetry was looked for, except any that an order of spins or orbitals brings, so the crystal may be unstable against one.", "The hull is built from a list of measured and predicted phases of these elements, in the same method. Most of those were relaxed by a learned potential and then loosely by DFT, which in a few left the potential's cell as it was.", "In our tests the cohesive energies of 22 transition metals missed by 0.4 eV per atom on average, and a compound carries its elements' errors in proportion.", "The states at the Fermi level are averaged over about 0.1 eV.", "A label such as Fe1 counts that element's sites, in the structure's order.", "The formation energy is relative to bcc V, ferromagnetic bcc Fe and fcc Al.", "Our list of phases has no other structure of this formula, so none was compared.", "r²SCAN puts the magnetic metals Cr, Fe and Co too low in energy beside many of their compounds, so one that has been made can seem unstable, most of all where that element is among its competing phases. In our tests, the formation energies of CoSb, Co₂P, Zr₂Co, HfCo₂, FeGe, FeSi and Cr₃Si lay about 0.1 to 0.2 eV per atom above measured ones, but those of Pt's alloys with Cr or Fe (CrPt₃, FePt, FePt₃ and Fe₃Pt) lay about as far below.", "r²SCAN can give a metal moments that are too large, or that the real one lacks, and can choose the wrong order."], "caution": "Some of these results are doubtful; see the notes after them.", "structure": {"cell": {"a": 3.565, "c": 11.393}, "sites": [["V", "1a", 0, 0, 0], ["Fe", "1c", 0.5, 0.5, 0], ["Fe", "2e", 0, 0.5, 0.5], ["Fe", "2h", 0.5, 0.5, 0.337], ["Fe", "4i", 0, 0.5, 0.1722], ["Al", "2g", 0, 0, 0.3358]], "relaxed_in": "r²SCAN", "before_relaxation": {"source": "a guess, made by putting other elements into another crystal's structure, and relaxing or resizing it with learned potentials", "space_group": "P4/mmm", "cell": {"a": 3.639, "c": 10.839}, "sites": [["V", "1a", 0, 0, 0], ["Fe", "1c", 0.5, 0.5, 0], ["Fe", "2e", 0, 0.5, 0.5], ["Fe", "2h", 0.5, 0.5, 0.3336], ["Fe", "4i", 0, 0.5, 0.1695], ["Al", "2g", 0, 0, 0.3335]]}}, "values": {"formation_energy_eV_per_atom": -0.104, "energy_above_hull_meV_per_atom": 60, "cohesive_energy_eV_per_atom": 4.59, "band_gap_eV": 0.0, "states_at_fermi_level_per_eV_per_atom": 0.42, "unenhanced_sommerfeld_coefficient_mJ_per_K2_per_mol_of_atoms": 0.99, "density_g_per_cm3": 6.97, "volume_Å3_per_atom": 12.07, "magnetic_order": "ferrimagnetic", "kind_of_order_is_decided_in_this_method": true, "net_moment_μB_per_formula_unit": 19.34, "dimensions_of_bonding": 3, "is_polar": false, "nearest_neighbours_Å": {"Fe–Al": 2.52, "Fe–Fe": 2.52, "V–Fe": 2.52}, "neighbours": {"V": "12 Fe (4 at 2.52 and 8 at 2.65 Å) [cuboctahedron]", "Fe1": "4 V at 2.52 Å and 8 Fe at 2.65 Å [cuboctahedron]", "Fe2": "8 Fe (4 at 2.52 and 4 at 2.57 Å) and 4 Al at 2.58 Å [cuboctahedron]", "Fe3": "4 Al at 2.52 Å and 8 Fe (4 at 2.57 and 4 at 2.59 Å) [cuboctahedron]", "Fe4": "8 Fe (4 at 2.52, 2 at 2.59 and 2 at 2.65 Å), 2 Al at 2.58 Å and 2 V at 2.65 Å [cuboctahedron]", "Al": "12 Fe (4 at 2.52 and 8 at 2.58 Å) [cuboctahedron]"}, "shortest_distances_of_other_pairs_Å": {"V–V": 3.57, "Al–Al": 3.57, "V–Al": 3.83}, "lowest_mixture_of_other_formulas": [{"formula": "Fe3Al", "space_group": "R-3m", "share_of_atoms": 0.5, "formation_energy_eV_per_atom": -0.188, "structure_is_from": "our own calculations"}, {"formula": "VFe7", "space_group": "I4/mmm", "share_of_atoms": 0.333, "formation_energy_eV_per_atom": -0.08, "structure_is_from": "our own calculations"}, {"formula": "Fe2VAl", "space_group": "Fm-3m", "share_of_atoms": 0.167, "formation_energy_eV_per_atom": -0.264, "structure_is_from": "the Materials Project"}], "energy_above_that_mixture_meV_per_atom": 60, "lower_form_from_a_second_start": {"space_group": "P4/mmm", "cell": {"a": 3.947, "c": 9.284}, "sites": [["V", "1a", 0, 0, 0], ["Fe", "1c", 0.5, 0.5, 0], ["Fe", "2e", 0, 0.5, 0.5], ["Fe", "2h", 0.5, 0.5, 0.3287], ["Fe", "4i", 0, 0.5, 0.1604], ["Al", "2g", 0, 0, 0.3279]]}}, "notes_on_the_results": {"notes": ["In a separate calculation of its elastic constants at 0 K, a strain lowered the structure's energy, so it came out mechanically unstable. These values are for it undistorted.", "Started from a learned potential's guess instead, DFT relaxes the crystal into another form, with space group P4/mmm and 12.05 Å³ per atom, which is 29 meV per atom lower, and which the energy above the hull doesn't count. That form is ferrimagnetic, with moments of up to 2.70 μB within atomic spheres.", "Neighbours in that form: V has 12 Fe (8 at 2.47 and 4 at 2.79 Å). Fe1 has 8 Fe at 2.47 Å and 4 V at 2.79 Å. Fe2 has 8 Fe (4 at 2.53 and 4 at 2.79 Å) and 4 Al at 2.54 Å. Fe3 has 8 Fe (4 at 2.52 and 4 at 2.53 Å) and 4 Al at 2.79 Å. Fe4 has 2 V at 2.47 Å, 8 Fe (2 at 2.47, 2 at 2.52 and 4 at 2.79 Å) and 2 Al at 2.51 Å. Al has 12 Fe (4 at 2.51, 4 at 2.54 and 4 at 2.79 Å). The shortest V–Al distance is 3.04 Å, Al–Al 3.20 Å and V–V 3.95 Å.", "The other values and the later notes are of the crystal, and not of that form."]}, "run_times": {"relaxation_and_ground_state": ["The learned potential PET-OMat, first guess at the structure, which DFT may not use (12 atoms): 11 s on 4 vCPUs (AMD EPYC).", "r²SCAN single point, 4 runs (12 atoms, spin-polarised): from 60 s to 2.5 min (both of those: 256 k-points, light settings) on 4 vCPUs (Intel Xeon), summing to 6.2 min.", "r²SCAN relaxation, 8 runs (spin-polarised): from 16 s (12 atoms, 128 k-points, 5 steps) to 98 s (24 atoms, 128 k-points, 15 steps) on 16 vCPUs, summing to 5.0 min.", "r²SCAN single point, 161 runs (12 atoms, light settings): from 17 s (256 k-points) to 3.2 min (256 k-points, spin-polarised) on 4 vCPUs (Intel Xeon), summing to 2.8 h.", "r²SCAN single point, 8 runs (spin-polarised): from 12 s (24 atoms, 128 k-points, light settings) to 48 s (24 atoms, 300 k-points) on 16 vCPUs, summing to 3.1 min.", "r²SCAN single point with band energies (12 atoms, 588 k-points, bands at 149 k-points, spin-polarised): 22 s on 16 vCPUs (Intel Xeon).", "Together these used 14 vCPU-hours."]}}